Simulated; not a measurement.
{"formula": "BiVO4", "space_group": "I4_1/a", "property": "the electronic and static permittivities, Born charges and optical vibrations at Γ", "method": {"name": "the dielectric response, starting from the crystal as relaxed in r²SCAN0", "program": "our DFT code", "run_in": "r²SCAN0", "by_quantity": ["birefringence: r²SCAN0, of the electrons alone, at long wavelengths; in size", "refractive index: r²SCAN0, of the electrons alone, at long wavelengths"], "in_general": "Perturbation theory gives the electronic permittivity and, except in most magnets, the Born charges. Where it can't take the ground state's functional, another stands in. Harmonic vibrations give the ions' part. Against measurements, r²SCAN's electronic permittivity was typically 5% off (HSE06's 2%), at worst 31% high or 66% low, and the top frequency 3%. Across 120 crystals, r²SCAN's static permittivity was typically 4% off below 20, and 21% above. Our DFT code gives the electrons' response and force constants. A repeat uses VASP. Our own scripts take slopes where runs give only forces or Berry phases, impose symmetry and sum rules, find the modes, and apply Gonze and Lee's formulas.", "caveats": ["Our DFT code calculated the response to a field and the vibrations at Γ by perturbation theory in r²SCAN0, for the relaxed crystal. The force constants come from a coarser k-mesh than usual, and are corrected by the change that r²SCAN shows between the two. The field's k-mesh was a little too coarse. So the response is corrected by two thirds of the change that r²SCAN shows from that mesh to a converged one, since HSE06's electronic permittivity changed by about that share in our tests.", "Those differ slightly, which adds to the error of any difference between the runs, and can by itself fail a check."]}, "caution": "Some of these results are doubtful; see the notes after them.", "values": {"electronic_permittivity": 5.62, "static_permittivity": null, "refractive_index": 2.371, "birefringence": 0.161, "lowest_optical_vibration_at_Γ_in_cm⁻¹": 16, "highest_vibration_at_Γ_without_the_longitudinal_shift_in_cm⁻¹": 878, "highest_vibration_at_Γ_with_the_longitudinal_shift_in_cm⁻¹": 940}, "structure": {"origin_choice": 2, "cell": {"a": 5.086, "c": 11.566}, "sites": [["Bi", "4a", 0, 0.25, 0.125], ["V", "4b", 0, 0.25, 0.625], ["O", "16f", 0.1377, -0.0019, 0.2968]], "relaxed_in": "r²SCAN0", "starting_structure": "a calculated one from the Materials Project"}, "notes_on_the_results": {"notes": ["Our DFT code calculated the response to a field and the vibrations at Γ by perturbation theory in r²SCAN0, for the relaxed crystal. The force constants come from a coarser k-mesh than usual, and are corrected by the change that r²SCAN shows between the two. The field's k-mesh was a little too coarse. So the response is corrected by two thirds of the change that r²SCAN shows from that mesh to a converged one, since HSE06's electronic permittivity changed by about that share in our tests. Uncorrected, its mean is 5.55.", "Electronic permittivity ε∞, with the ions held: 5.87 in the plane of a and b and 5.12 along c, with a mean of 5.62. Well below the gap and above the vibrations, the mean gives a refractive index of 2.371, and the birefringence is 0.161, with the lower index for a field along c.", "Born charges in e, as means over directions: Bi +5.82, V +5.24 (principal values +4.18, +5.77 and +5.77), O −2.76 (principal values −5.07, −2.26 and −0.96).", "The static permittivity is too unsure to count as a result. It rests on a polar vibration so soft, at 39 cm⁻¹, that a small error in the forces would change it by more than a fifth. As calculated, the static permittivity would be 120 in the plane of a and b and 239 along c, with a mean of 160. The polar vibrations' mean frequency, weighted by what each adds and taken over inverse squares, is only roughly 49 cm⁻¹.", "Optical vibrations at Γ, without the longitudinal shift, run from 16 to 878 cm⁻¹, and number 33. The lowest one's kinetic energy is 72% Bi, 17% O and 11% V, and the highest one's 100% O. With the field that a long polar wave brings, the highest frequency in any direction is 940 cm⁻¹, and that vibration's kinetic energy is 67% O and 33% V."], "on_the_method": {"caveats": ["The static permittivity is too unsure to count as a result. It rests on a polar vibration so soft, at 39 cm⁻¹, that a small error in the forces would change it by more than a fifth."]}}, "run_times": {"this_calculation": ["Our DFT code, r²SCAN0 DFPT Γ-point phonons with their ground state (12 atoms, 32 k-points): 4.7 min on 16 vCPUs (AMD EPYC).", "Our DFT code, r²SCAN DFPT Γ-point phonons with their ground state, 2 runs (12 atoms): 10 s (32 k-points) and 20 s (128 k-points) on 16 vCPUs (Intel Xeon).", "Our DFT code, r²SCAN0 single point (12 atoms, 32 k-points): 7 s on 16 vCPUs (AMD EPYC).", "Our DFT code, r²SCAN0 DFPT permittivity and Born charges with their ground state (12 atoms, 32 k-points): 2.6 min on 16 vCPUs (AMD EPYC).", "Our DFT code, r²SCAN DFPT permittivity and Born charges with their ground state (12 atoms, 32 k-points): 58 s on 4 vCPUs (AMD EPYC).", "Our DFT code, r²SCAN DFPT permittivity and Born charges with their ground state (12 atoms, 128 k-points, 128-point k-mesh for the density and further k-points of its own for the field's response): 6 s on 16 vCPUs (AMD EPYC).", "Together these used 2.2 vCPU-hours."]}}